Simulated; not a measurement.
{"formula": "K2Na3H5", "space_group": "C2/m", "property": "refractive index and optical absorption", "method": {"name": "r²SCAN by independent particles, moved to HSE06's gap, without excitons, local fields, phonons or spin–orbit coupling", "program": "dft", "known_error": "In our tests on 54 crystals with direct gaps over 1.2 eV, it missed the refractive index measured below the gap by 3% on average, while Abbe numbers were about a quarter too high, and absorption near the edge was often only half the measured."}, "notes": ["Coordinates of k are in the reciprocal axes of the conventional cell.", "The remaining notes are on the crystal's structure and ground state.", "The gap in r²SCAN is typically 20 to 30% too narrow, by our tests."], "structure": {"cell": {"a": 12.6, "b": 3.673, "c": 9.089, "beta": 124.65}, "sites": [["K", "4i", 0.1756, 0, 0.7667], ["Na", "2a", 0, 0, 0], ["Na", "4i", 0.3883, 0, 0.6263], ["H", "2d", 0, 0.5, 0.5], ["H", "4i", 0.1885, 0, 0.3161], ["H", "4i", 0.4139, 0, 0.0872]], "relaxed_in": "r²SCAN", "starting_structure": "a calculated one from the Alexandria database"}, "values": {"refractive_index_at_long_wavelengths": 1.62, "electronic_permittivity": 2.63, "refractive_index_at_589_nm": 1.67, "birefringence_at_long_wavelengths": 0.006, "birefringence_at_589_nm": 0.008, "abbe_number": 19, "onset_of_direct_absorption_at_1_per_μm_eV": 4.63, "onset_above_band_gap_eV": 0.36, "onset_of_direct_absorption_at_10_per_μm_eV": 5.09, "direct_absorption_at_589_nm_per_μm": 0, "efficiency_of_an_ideal_solar_cell_0.5_μm_thick_by_direct_absorption_percent": 0.0}, "ground_state": {"method": "r²SCAN", "program": "dft", "energy_above_hull_meV_per_atom": 19, "magnetic_order": "none"}, "notes_on_the_results": {"notes": ["Every transition is moved up by 0.54 eV, which makes the least direct gap 4.46 eV, as in HSE06. The band gap in HSE06 is 4.27 eV, and without phonons nothing is absorbed between the two.", "The transition across r²SCAN's least direct gap, at the zone-boundary point k = (0, 0, 0.5), is forbidden or nearly so: its Kane energy 2|p|²/m is under 0.01 eV. The first transition at that point whose mean Kane energy is 1 eV or more lies 0.63 eV higher.", "Some polarisation reaches 1 per μm at 4.53 eV, and at 4.81 eV all of them do, a spread of 0.29 eV. The first polarisation lies along b and the last at 21° from a, 90° apart.", "Up to 11 eV, the mean ε₂, smoothed by 0.1 eV, has a peak of 5.2 at 6.6 eV.", "The onsets share the error of HSE06's gap. In our tests on crystals other than halides to which it gave 4 to 6 eV, HSE06 missed 14 measured band gaps by 0.4 eV on average, nearly always too narrow, and 28 edges of absorption by as much, either way."]}, "run_times": {"this_property": ["HSE06 single point with band energies (10 atoms, 30 k-points, bands at 6 k-points): 14 s on 16 vCPUs (Intel Xeon).", "r²SCAN single point with independent-particle optics (10 atoms, 108 k-points, 61 bands, k·p interpolation between the k-points): 46 s on 4 vCPUs (Intel Xeon).", "r²SCAN single point with independent-particle optics (10 atoms, 108 k-points, 1 k-point for the optics, 20 empty bands): 11 s on 4 vCPUs (Intel Xeon).", "Together these used 7.5 vCPU-minutes."]}}